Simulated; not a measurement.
{"series": "Core levels after adsorption of compounds of Ru on amorphous Al₂O₃ with 7.2 OH per nm²", "what_changes": "the ligands", "about": "These values are gathered from the members' own records, and the series may have further members that aren't given here. A pair of members is compared in the methods that have both. The methods disagree on it if two put it in opposite orders, each by more than any stated margin, and it's otherwise too close to tell if one is within that margin. Signs are counted likewise. A percentage is null where the mean size is within the margin. Agreement between methods doesn't show that they're right.", "quantities": [{"quantity": "O 1s binding energy from the clean face's vacuum level, in eV", "methods_and_checks": ["Plane-wave PAW DFT in VASP 6.6.1, as the difference of total energies with and without a core hole, corrected on a surface for the hole's periodic images. Each functional takes the same structure, which r²SCAN+rVV10 in our DFT code relaxed, mostly from a learned potential's proposal. Each element's binding energies are tied to one measured line, so the functionals' agreement on their size shows little, and it's their changes between members that test them. The runs have a frozen core, and on our test molecules r²SCAN's 2p shifts of Al, Si, P and S were on average 6 to 7% larger than all-electron PySCF's, by up to 0.6 eV, and some metals' were off by as large a share or more. A small shift whose initial- and final-state parts nearly cancel can be off by a larger one. A member with unlike atoms of an element gives the sort that its note names. Unless the quantity names an element, that atom can be of another element from one member to the next, as the one that binds comes first. Outside metals each face has its own zero, its vacuum level, so a change of binding energy between faces includes that of their potentials, and spectra wouldn't show it as it stands. Members can differ in their site and coverage, and their own records have the known errors."], "members": [{"member": "RuO4", "note": "1s of O in RuO4 (which has no bond to the surface), bonded to Ru; its own record has a doubt; its sort is unchecked against measurements. Its energy was slow to settle, probably as electrons drifted into a level that the hole pulls down, so every functional's value may include some or all of that transfer. Its values, but for PBEsol's, are from a second start, which stops sooner, with less transfer of electrons, and where a transfer is real the first may be the better.", "HSE06": 537.01, "PBEsol": 536.76}, {"member": "Ru(chd)(CO)3", "note": "1s of O in Ru(chd)(CO)3 (which has no bond to the surface), bonded to C; its sort is unchecked against measurements", "r²SCAN": 538.93, "HSE06": 538.99, "PBEsol": 538.88}, {"member": "RuCpEt(CO)2", "note": "1s of O in RuCpEt(CO)2, bonded to C, and to Al of the surface; its sort is unchecked against measurements", "r²SCAN": 538.91, "HSE06": 538.95, "PBEsol": 538.85}, {"member": "Ru(dmbd)(CO)3", "note": "1s of O in Ru(dmbd)(CO)3 (which has no bond to the surface), bonded to C; its sort is unchecked against measurements", "r²SCAN": 539.02, "HSE06": 539.11, "PBEsol": 538.96}]}, {"quantity": "Ru 3d5/2 binding energy from the clean face's vacuum level, in eV", "methods_and_checks": ["Plane-wave PAW DFT in VASP 6.6.1, as the difference of total energies with and without a core hole, corrected on a surface for the hole's periodic images. Each functional takes the same structure, which r²SCAN+rVV10 in our DFT code relaxed, mostly from a learned potential's proposal. Each element's binding energies are tied to one measured line, so the functionals' agreement on their size shows little, and it's their changes between members that test them. The runs have a frozen core, and on our test molecules r²SCAN's 2p shifts of Al, Si, P and S were on average 6 to 7% larger than all-electron PySCF's, by up to 0.6 eV, and some metals' were off by as large a share or more. A small shift whose initial- and final-state parts nearly cancel can be off by a larger one. A member with unlike atoms of an element gives the sort that its note names. Unless the quantity names an element, that atom can be of another element from one member to the next, as the one that binds comes first. Outside metals each face has its own zero, its vacuum level, so a change of binding energy between faces includes that of their potentials, and spectra wouldn't show it as it stands. Members can differ in their site and coverage, and their own records have the known errors."], "members": [{"member": "RuCp2", "note": "3d5/2 of Ru in RuCp2 (which has no bond to the surface), bonded to 10 C; its sort is unchecked against measurements", "r²SCAN": 285.25, "HSE06": 285.24, "PBEsol": 285.14}, {"member": "Ru(chd)(CO)3", "note": "3d5/2 of Ru in Ru(chd)(CO)3 (which has no bond to the surface), bonded to 7 C; its sort is unchecked against measurements", "r²SCAN": 287.25, "HSE06": 287.1, "PBEsol": 286.99}, {"member": "RuCpEt(CO)2", "note": "3d5/2 of Ru in RuCpEt(CO)2, bonded to 8 C; its sort is unchecked against measurements", "r²SCAN": 287.24, "HSE06": 287.18, "PBEsol": 286.97}, {"member": "Ru(dmbd)(CO)3", "note": "3d5/2 of Ru in Ru(dmbd)(CO)3 (which has no bond to the surface), bonded to 7 C; its sort is unchecked against measurements", "r²SCAN": 287.18, "HSE06": 287.05, "PBEsol": 286.93}, {"member": "Ru(C6H6)(chd)", "note": "3d5/2 of Ru in Ru(C6H6)(chd) (which has no bond to the surface), bonded to 10 C; its sort is unchecked against measurements", "r²SCAN": 284.83, "HSE06": 284.74, "PBEsol": 284.75}, {"member": "Ru(EtCp)(dmpd)", "note": "3d5/2 of Ru in Ru(EtCp)(dmpd) (which has no bond to the surface), bonded to 10 C; its sort is unchecked against measurements", "r²SCAN": 285.41, "HSE06": 285.43, "PBEsol": 285.27}], "agreement": {"margin": 0.1, "all methods": {"on_each_member's_sign": {"agree": 6, "disagree": 0}, "on_each_pair's_order": {"agree": 12, "disagree": 0, "too_close_to_tell": 3}}, "HSE06 against r²SCAN": {"on_each_member's_sign": {"agree": 6, "disagree": 0}, "on_each_pair's_order": {"agree": 12, "disagree": 0, "too_close_to_tell": 3}, "mean_difference": -0.07, "mean_absolute_difference_as_percent_of_the_mean_size": 0.0, "mean_absolute_difference_in_changes_between_members_as_percent_of_their_mean_size": 6.2}, "PBEsol against r²SCAN": {"on_each_member's_sign": {"agree": 6, "disagree": 0}, "on_each_pair's_order": {"agree": 12, "disagree": 0, "too_close_to_tell": 3}, "mean_difference": -0.185, "mean_absolute_difference_as_percent_of_the_mean_size": 0.1, "mean_absolute_difference_in_changes_between_members_as_percent_of_their_mean_size": 7.6}}}, {"quantity": "shift of the named atom's line from the free molecule's, in eV", "methods_and_checks": ["Plane-wave PAW DFT in VASP 6.6.1, as the difference of total energies with and without a core hole, corrected on a surface for the hole's periodic images. Each functional takes the same structure, which r²SCAN+rVV10 in our DFT code relaxed, mostly from a learned potential's proposal. Each element's binding energies are tied to one measured line, so the functionals' agreement on their size shows little, and it's their changes between members that test them. The runs have a frozen core, and on our test molecules r²SCAN's 2p shifts of Al, Si, P and S were on average 6 to 7% larger than all-electron PySCF's, by up to 0.6 eV, and some metals' were off by as large a share or more. A small shift whose initial- and final-state parts nearly cancel can be off by a larger one. A member with unlike atoms of an element gives the sort that its note names. Unless the quantity names an element, that atom can be of another element from one member to the next, as the one that binds comes first. Outside metals each face has its own zero, its vacuum level, so a change of binding energy between faces includes that of their potentials, and spectra wouldn't show it as it stands. Members can differ in their site and coverage, and their own records have the known errors."], "members": [{"member": "RuCp2", "note": "3d5/2 of Ru in RuCp2 (which has no bond to the surface), bonded to 10 C; counted from free RuCp2's Ru bonded to 10 C; its sort is unchecked against measurements", "r²SCAN": -0.52, "HSE06": -0.52, "PBEsol": -0.58}, {"member": "Ru(chd)(CO)3", "note": "3d5/2 of Ru in Ru(chd)(CO)3 (which has no bond to the surface), bonded to 7 C; counted from free Ru(chd)(CO)3's Ru bonded to 7 C; its sort is unchecked against measurements", "r²SCAN": -0.17, "HSE06": -0.17, "PBEsol": -0.25}, {"member": "RuCpEt(CO)2", "note": "3d5/2 of Ru in RuCpEt(CO)2, bonded to 8 C; counted from free RuCpEt(CO)2's Ru bonded to 8 C; its sort is unchecked against measurements", "r²SCAN": -0.03, "HSE06": -0.01, "PBEsol": -0.11}, {"member": "Ru(dmbd)(CO)3", "note": "3d5/2 of Ru in Ru(dmbd)(CO)3 (which has no bond to the surface), bonded to 7 C; counted from free Ru(dmbd)(CO)3's Ru bonded to 7 C; its sort is unchecked against measurements", "r²SCAN": -0.23, "HSE06": -0.2, "PBEsol": -0.29}, {"member": "Ru(C6H6)(chd)", "note": "3d5/2 of Ru in Ru(C6H6)(chd) (which has no bond to the surface), bonded to 10 C; counted from free Ru(C6H6)(chd)'s Ru bonded to 10 C; its sort is unchecked against measurements", "r²SCAN": -0.52, "HSE06": -0.52, "PBEsol": -0.58}, {"member": "Ru(EtCp)(dmpd)", "note": "3d5/2 of Ru in Ru(EtCp)(dmpd) (which has no bond to the surface), bonded to 10 C; counted from free Ru(EtCp)(dmpd)'s Ru bonded to 10 C; its sort is unchecked against measurements", "r²SCAN": -0.2, "HSE06": -0.19, "PBEsol": -0.27}], "agreement": {"margin": 0.1, "all methods": {"on_each_member's_sign": {"agree": 5, "disagree": 0, "too_close_to_tell": 1}, "on_each_pair's_order": {"agree": 11, "disagree": 0, "too_close_to_tell": 4}}, "HSE06 against r²SCAN": {"on_each_member's_sign": {"agree": 5, "disagree": 0, "too_close_to_tell": 1}, "on_each_pair's_order": {"agree": 11, "disagree": 0, "too_close_to_tell": 4}, "mean_difference": 0.01, "mean_absolute_difference_as_percent_of_the_mean_size": 3.6, "mean_absolute_difference_in_changes_between_members_as_percent_of_their_mean_size": 6.2}, "PBEsol against r²SCAN": {"on_each_member's_sign": {"agree": 5, "disagree": 0, "too_close_to_tell": 1}, "on_each_pair's_order": {"agree": 11, "disagree": 0, "too_close_to_tell": 4}, "mean_difference": -0.0683, "mean_absolute_difference_as_percent_of_the_mean_size": 24.6, "mean_absolute_difference_in_changes_between_members_as_percent_of_their_mean_size": 4.8}}}, {"quantity": "C 1s binding energy from the clean face's vacuum level, in eV", "methods_and_checks": ["Plane-wave PAW DFT in VASP 6.6.1, as the difference of total energies with and without a core hole, corrected on a surface for the hole's periodic images. Each functional takes the same structure, which r²SCAN+rVV10 in our DFT code relaxed, mostly from a learned potential's proposal. Each element's binding energies are tied to one measured line, so the functionals' agreement on their size shows little, and it's their changes between members that test them. The runs have a frozen core, and on our test molecules r²SCAN's 2p shifts of Al, Si, P and S were on average 6 to 7% larger than all-electron PySCF's, by up to 0.6 eV, and some metals' were off by as large a share or more. A small shift whose initial- and final-state parts nearly cancel can be off by a larger one. A member with unlike atoms of an element gives the sort that its note names. Unless the quantity names an element, that atom can be of another element from one member to the next, as the one that binds comes first. Outside metals each face has its own zero, its vacuum level, so a change of binding energy between faces includes that of their potentials, and spectra wouldn't show it as it stands. Members can differ in their site and coverage, and their own records have the known errors."], "members": [{"member": "RuCp2", "note": "1s of C in RuCp2 (which has no bond to the surface), bonded to H, 2 C and Ru; its sort is unchecked against measurements", "r²SCAN": 289.42, "HSE06": 289.49, "PBEsol": 289.48}, {"member": "Ru(chd)(CO)3", "note": "1s of C in Ru(chd)(CO)3 (which has no bond to the surface), bonded to H, 2 C and Ru; the mean of 2 at 289.89 and 2 at 290.68 in r²SCAN; its sort is unchecked against measurements", "r²SCAN": 290.28, "HSE06": 290.32, "PBEsol": 290.33}, {"member": "RuCpEt(CO)2", "note": "1s of C in RuCpEt(CO)2, bonded to H, 2 C and Ru; its sort is unchecked against measurements", "r²SCAN": 290.3, "HSE06": 290.37, "PBEsol": 290.36}, {"member": "Ru(dmbd)(CO)3", "note": "1s of C in Ru(dmbd)(CO)3 (which has no bond to the surface), bonded to 2 H, C and Ru; its sort is unchecked against measurements", "r²SCAN": 289.36, "HSE06": 289.39, "PBEsol": 289.42}, {"member": "Ru(C6H6)(chd)", "note": "1s of C in Ru(C6H6)(chd) (which has no bond to the surface), bonded to H, 2 C and Ru; the mean of 4 at 288.59 and 6 at 289.82 in r²SCAN; its sort is unchecked against measurements", "r²SCAN": 289.33, "HSE06": 289.4, "PBEsol": 289.39}, {"member": "Ru(EtCp)(dmpd)", "note": "1s of C in Ru(EtCp)(dmpd) (which has no bond to the surface), bonded to 2 H, C and Ru; its sort is unchecked against measurements", "r²SCAN": 288.78, "HSE06": 288.84, "PBEsol": 288.86}], "agreement": {"margin": 0.1, "all methods": {"on_each_member's_sign": {"agree": 6, "disagree": 0}, "on_each_pair's_order": {"agree": 11, "disagree": 0, "too_close_to_tell": 4}}, "HSE06 against r²SCAN": {"on_each_member's_sign": {"agree": 6, "disagree": 0}, "on_each_pair's_order": {"agree": 11, "disagree": 0, "too_close_to_tell": 4}, "mean_difference": 0.0567, "mean_absolute_difference_as_percent_of_the_mean_size": 0.0, "mean_absolute_difference_in_changes_between_members_as_percent_of_their_mean_size": 2.9}, "PBEsol against r²SCAN": {"on_each_member's_sign": {"agree": 6, "disagree": 0}, "on_each_pair's_order": {"agree": 11, "disagree": 0, "too_close_to_tell": 4}, "mean_difference": 0.0617, "mean_absolute_difference_as_percent_of_the_mean_size": 0.0, "mean_absolute_difference_in_changes_between_members_as_percent_of_their_mean_size": 1.4}}}]}